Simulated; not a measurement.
{"formula": "CaAg2", "space_group": "Imma", "property": "Raman spectrum", "method": {"name": "harmonic modes at Γ, from force constants by perturbation theory in r²SCAN", "program": "The DFT code, with our own scripts for the modes and their symmetries", "known_error": "In our tests on 8 metals, half of 23 measured Raman lines were met within 2.1%, but three were 13 to 15% off."}, "notes": ["The lines' areas aren't calculated.", "The k-points can move a metal's low modes far: in our tests a denser mesh raised one by half in one metal, and made a large imaginary one real in another."], "caution": "Some of these results are doubtful; see the notes after them.", "structure": {"cell": {"a": 4.688, "b": 7.262, "c": 8.118}, "sites": [["Ca", "4e", 0, 0.25, 0.0466], ["Ag", "8h", 0, 0.0519, 0.6624]], "relaxed_in": "r²SCAN", "starting_structure": "a calculated one from the Materials Project"}, "values": {"lines_allowed_by_symmetry": 9, "strongest_line_cm-1": null, "strongest_line_percent_of_area": null, "strongest_line_efficiency_1e-9_per_cm_per_sr": null, "total_efficiency_1e-9_per_cm_per_sr": null, "lines": [{"frequency_cm-1": 58, "symmetry": "B1g", "kinetic_energy_and_motion": "Ag 100%"}, {"frequency_cm-1": 59, "symmetry": "B3g", "kinetic_energy_and_motion": "Ag 100%"}, {"frequency_cm-1": 82, "symmetry": "Ag", "kinetic_energy_and_motion": "Ag 84%, Ca 16%"}, {"frequency_cm-1": 123, "symmetry": "B3g", "kinetic_energy_and_motion": "Ag 94%"}, {"frequency_cm-1": 139, "symmetry": "B2g", "kinetic_energy_and_motion": "Ca 73%, Ag 27%"}, {"frequency_cm-1": 150, "symmetry": "Ag", "kinetic_energy_and_motion": "Ag 81%, Ca 19%"}, {"frequency_cm-1": 153, "symmetry": "Ag", "kinetic_energy_and_motion": "Ca 65%, Ag 35%"}, {"frequency_cm-1": 154, "symmetry": "B2g", "kinetic_energy_and_motion": "Ag 73%, Ca 27%"}, {"frequency_cm-1": 189, "symmetry": "B3g", "kinetic_energy_and_motion": "Ca 94%"}], "optical_modes_by_where_symmetry_allows_them": {"Raman": "3Ag + B1g + 2B2g + 3B3g", "infrared": "2B1u + 2B2u + B3u", "neither Raman nor infrared": "Au"}}, "ground_state": {"method": "r²SCAN", "program": "dft", "energy_above_hull_meV_per_atom": 0, "magnetic_order": "none"}, "notes_on_the_results": {"notes": ["In r²SCAN the crystal has no gap, so any laser would be in resonance.", "A separate calculation of its harmonic spectrum, by frozen waves, found no imaginary mode at its own wavevectors.", "The remaining notes are on the crystal's structure and ground state.", "Learned potentials relaxed some other structures of this formula and put them higher, and DFT didn't calculate them, so one may still be lower."]}, "run_times": {"this_property": ["r²SCAN DFPT Γ-point phonons with their ground state (6 atoms, 648 k-points): 5.5 min on 16 vCPUs (AMD EPYC)."]}}